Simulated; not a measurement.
{"series": "Core levels after a step on several surfaces: MeOH dissociates at a bond to H", "what_changes": "the surface", "about": "These values are gathered from the members' own records, and the series may have further members that aren't given here. A pair of members is compared in the methods that have both. The methods disagree on it if two put it in opposite orders, each by more than any stated margin, and it's otherwise too close to tell if one is within that margin. Signs are counted likewise. A percentage is null where the mean size is within the margin. Agreement between methods doesn't show that they're right.", "quantities": [{"quantity": "O 1s binding energy from the Fermi level, in eV", "methods_and_checks": ["Plane-wave PAW DFT in VASP 6.6.1, as the difference of total energies with and without a core hole, corrected on a surface for the hole's periodic images. Each functional takes the same structure, which r²SCAN+rVV10 in our DFT code relaxed, mostly from a learned potential's proposal. Each element's binding energies are tied to one measured line, so the functionals' agreement on their size shows little, and it's their changes between members that test them. The runs have a frozen core, and on our test molecules r²SCAN's 2p shifts of Al, Si, P and S were on average 6 to 7% larger than all-electron PySCF's, by up to 0.6 eV, and some metals' were off by as large a share or more. A small shift whose initial- and final-state parts nearly cancel can be off by a larger one. A member with unlike atoms of an element gives the sort that its note names. Unless the quantity names an element, that atom can be of another element from one member to the next, as the one that binds comes first. Outside metals each face has its own zero, its vacuum level, so a change of binding energy between faces includes that of their potentials, and spectra wouldn't show it as it stands. Members can differ in their site and coverage, and their own records have the known errors."], "members": [{"member": "Mo(110), with half a layer of O in threefold hollows (2×1)", "note": "1s of O in CH3O, bonded to C, and to 3 Mo of the surface", "r²SCAN": 531.94, "RPBE": 531.99, "PBEsol": 532.2}, {"member": "Ru(0001), with a quarter layer of O in hcp hollows (2×2)", "note": "1s of O in CH3O, bonded to C, and to 3 Ru of the surface", "r²SCAN": 531.36, "RPBE": 531.44, "PBEsol": 531.66}, {"member": "W(110), with half a layer of O in threefold hollows (2×1)", "note": "1s of O in CH3O, bonded to C, and to 3 W of the surface; its sort is unchecked against measurements", "r²SCAN": 532.28, "RPBE": 532.33, "PBEsol": 532.5}, {"member": "bare TiN(100)", "note": "1s of O in CH3O, bonded to C, and to Ti of the surface; its own record has a doubt; its sort is unchecked against measurements", "r²SCAN": 531.2, "RPBE": 531.14, "PBEsol": 531.22}], "agreement": {"margin": 0.1, "all methods": {"on_each_member's_sign": {"agree": 4, "disagree": 0}, "on_each_pair's_order": {"agree": 6, "disagree": 0}}, "RPBE against r²SCAN": {"on_each_member's_sign": {"agree": 4, "disagree": 0}, "on_each_pair's_order": {"agree": 6, "disagree": 0}, "mean_difference": 0.03, "mean_absolute_difference_as_percent_of_the_mean_size": 0.0, "mean_absolute_difference_in_changes_between_members_as_percent_of_their_mean_size": 11.0}, "PBEsol against r²SCAN": {"on_each_member's_sign": {"agree": 4, "disagree": 0}, "on_each_pair's_order": {"agree": 6, "disagree": 0}, "mean_difference": 0.2, "mean_absolute_difference_as_percent_of_the_mean_size": 0.0, "mean_absolute_difference_in_changes_between_members_as_percent_of_their_mean_size": 23.0}}}, {"quantity": "C 1s binding energy from the Fermi level, in eV", "methods_and_checks": ["Plane-wave PAW DFT in VASP 6.6.1, as the difference of total energies with and without a core hole, corrected on a surface for the hole's periodic images. Each functional takes the same structure, which r²SCAN+rVV10 in our DFT code relaxed, mostly from a learned potential's proposal. Each element's binding energies are tied to one measured line, so the functionals' agreement on their size shows little, and it's their changes between members that test them. The runs have a frozen core, and on our test molecules r²SCAN's 2p shifts of Al, Si, P and S were on average 6 to 7% larger than all-electron PySCF's, by up to 0.6 eV, and some metals' were off by as large a share or more. A small shift whose initial- and final-state parts nearly cancel can be off by a larger one. A member with unlike atoms of an element gives the sort that its note names. Unless the quantity names an element, that atom can be of another element from one member to the next, as the one that binds comes first. Outside metals each face has its own zero, its vacuum level, so a change of binding energy between faces includes that of their potentials, and spectra wouldn't show it as it stands. Members can differ in their site and coverage, and their own records have the known errors."], "members": [{"member": "Mo(110), with half a layer of O in threefold hollows (2×1)", "note": "1s of C in CH3O, bonded to 3 H and O", "r²SCAN": 285.97, "RPBE": 285.96, "PBEsol": 285.9}, {"member": "Ru(0001), with a quarter layer of O in hcp hollows (2×2)", "note": "1s of C in CH3O, bonded to 3 H and O", "r²SCAN": 285.8, "RPBE": 285.81, "PBEsol": 285.74}, {"member": "W(110), with half a layer of O in threefold hollows (2×1)", "note": "1s of C in CH3O, bonded to 3 H and O; its sort is unchecked against measurements", "r²SCAN": 286.11, "RPBE": 286.1, "PBEsol": 286.03}, {"member": "bare TiN(100)", "note": "1s of C in CH3O, bonded to 3 H and O; its own record has a doubt; its sort is unchecked against measurements. With a hole in every cell the work function is under 2 eV, so the species probably draws too many electrons.", "r²SCAN": 286.85, "RPBE": 286.75, "PBEsol": 286.65}], "agreement": {"margin": 0.1, "all methods": {"on_each_member's_sign": {"agree": 4, "disagree": 0}, "on_each_pair's_order": {"agree": 6, "disagree": 0}}, "RPBE against r²SCAN": {"on_each_member's_sign": {"agree": 4, "disagree": 0}, "on_each_pair's_order": {"agree": 6, "disagree": 0}, "mean_difference": -0.0275, "mean_absolute_difference_as_percent_of_the_mean_size": 0.0, "mean_absolute_difference_in_changes_between_members_as_percent_of_their_mean_size": 10.0}, "PBEsol against r²SCAN": {"on_each_member's_sign": {"agree": 4, "disagree": 0}, "on_each_pair's_order": {"agree": 6, "disagree": 0}, "mean_difference": -0.103, "mean_absolute_difference_as_percent_of_the_mean_size": 0.0, "mean_absolute_difference_in_changes_between_members_as_percent_of_their_mean_size": 13.1}}}, {"quantity": "shift from the substrate's own line, of a surface atom that the species has changed, in eV", "methods_and_checks": ["Plane-wave PAW DFT in VASP 6.6.1, as the difference of total energies with and without a core hole, corrected on a surface for the hole's periodic images. Each functional takes the same structure, which r²SCAN+rVV10 in our DFT code relaxed, mostly from a learned potential's proposal. Each element's binding energies are tied to one measured line, so the functionals' agreement on their size shows little, and it's their changes between members that test them. The runs have a frozen core, and on our test molecules r²SCAN's 2p shifts of Al, Si, P and S were on average 6 to 7% larger than all-electron PySCF's, by up to 0.6 eV, and some metals' were off by as large a share or more. A small shift whose initial- and final-state parts nearly cancel can be off by a larger one. A member with unlike atoms of an element gives the sort that its note names. Unless the quantity names an element, that atom can be of another element from one member to the next, as the one that binds comes first. Outside metals each face has its own zero, its vacuum level, so a change of binding energy between faces includes that of their potentials, and spectra wouldn't show it as it stands. Members can differ in their site and coverage, and their own records have the known errors."], "members": [{"member": "Mo(110), with half a layer of O in threefold hollows (2×1)", "note": "3d5/2 of surface Mo bonded to O and 10 Mo, and to O of the species", "r²SCAN": 0.35, "RPBE": 0.3, "PBEsol": 0.3}, {"member": "Ru(0001), with a quarter layer of O in hcp hollows (2×2)", "note": "3d5/2 of surface Ru bonded to 9 Ru, and to O of the species", "r²SCAN": -0.31, "RPBE": -0.29, "PBEsol": -0.27}, {"member": "W(110), with half a layer of O in threefold hollows (2×1)", "note": "4f7/2 of surface W bonded to O and 10 W, and to O of the species; its sort is unchecked against measurements", "r²SCAN": 0.34, "RPBE": 0.31, "PBEsol": 0.31}, {"member": "bare GaAs(110)", "note": "2p3/2 of surface Ga bonded to 3 As, and to O of the species; its sort is unchecked against measurements", "r²SCAN": -0.21, "HSE06": -0.2, "PBEsol": -0.19}, {"member": "bare Ge(100), with buckled dimers (p(2×2))", "note": "3d5/2 of surface Ge bonded to 3 Ge, and to O of the species", "r²SCAN": 0.52, "HSE06": 0.55, "PBEsol": 0.47}, {"member": "bare InAs(110)", "note": "3d5/2 of surface In bonded to 3 As, and to O of the species; its sort is unchecked against measurements", "r²SCAN": -0.25, "HSE06": -0.23, "PBEsol": -0.21}, {"member": "bare InP(110)", "note": "3d5/2 of surface In bonded to 3 P, and to O of the species; its sort is unchecked against measurements", "r²SCAN": -0.33, "HSE06": -0.32, "PBEsol": -0.29}, {"member": "bare TiN(100)", "note": "2p3/2 of surface Ti bonded to 5 N, and to O of the species; its own record has a doubt; its sort is unchecked against measurements", "r²SCAN": 0.87, "RPBE": 0.77, "PBEsol": 0.74}, {"member": "bare rutile TiO₂(110)", "note": "2p3/2 of surface Ti bonded to 5 O, and to O of the species; its own record has a doubt. Its energy was slow to settle, probably as electrons drifted into a level that the hole pulls down, so every functional's value may include some or all of that transfer.", "HSE06": 0.02, "PBEsol": 0.1}, {"member": "bare wurtzite ZnO(10-10)", "note": "2p3/2 of surface Zn bonded to 3 O, and to O of the species; the mean of 1 at 0.09 and 1 at 0.60 in r²SCAN", "r²SCAN": 0.34, "HSE06": 0.37, "PBEsol": 0.33}]}, {"quantity": "O 1s binding energy from the clean face's vacuum level, in eV", "methods_and_checks": ["Plane-wave PAW DFT in VASP 6.6.1, as the difference of total energies with and without a core hole, corrected on a surface for the hole's periodic images. Each functional takes the same structure, which r²SCAN+rVV10 in our DFT code relaxed, mostly from a learned potential's proposal. Each element's binding energies are tied to one measured line, so the functionals' agreement on their size shows little, and it's their changes between members that test them. The runs have a frozen core, and on our test molecules r²SCAN's 2p shifts of Al, Si, P and S were on average 6 to 7% larger than all-electron PySCF's, by up to 0.6 eV, and some metals' were off by as large a share or more. A small shift whose initial- and final-state parts nearly cancel can be off by a larger one. A member with unlike atoms of an element gives the sort that its note names. Unless the quantity names an element, that atom can be of another element from one member to the next, as the one that binds comes first. Outside metals each face has its own zero, its vacuum level, so a change of binding energy between faces includes that of their potentials, and spectra wouldn't show it as it stands. Members can differ in their site and coverage, and their own records have the known errors."], "members": [{"member": "bare GaAs(110)", "note": "1s of O in CH3O, bonded to C, and to Ga of the surface; its sort is unchecked against measurements", "r²SCAN": 535.12, "HSE06": 535.05, "PBEsol": 535.28}, {"member": "bare Ge(100), with buckled dimers (p(2×2))", "note": "1s of O in CH3O, bonded to C, and to Ge of the surface", "r²SCAN": 535.8, "HSE06": 535.72, "PBEsol": 535.87}, {"member": "bare InAs(110)", "note": "1s of O in CH3O, bonded to C, and to In of the surface; its sort is unchecked against measurements", "r²SCAN": 534.44, "HSE06": 534.35, "PBEsol": 534.6}, {"member": "bare InP(110)", "note": "1s of O in CH3O, bonded to C, and to In of the surface; its sort is unchecked against measurements", "r²SCAN": 534.54, "HSE06": 534.45, "PBEsol": 534.7}, {"member": "bare rutile TiO₂(110)", "note": "1s of O in CH3O, bonded to C, and to Ti of the surface", "r²SCAN": 537.01, "HSE06": 537.03, "PBEsol": 537.1}, {"member": "bare wurtzite ZnO(10-10)", "note": "1s of O in CH3O, bonded to C, and to 2 Zn of the surface", "r²SCAN": 536.03, "HSE06": 535.97, "PBEsol": 536.18}], "agreement": {"margin": 0.1, "all methods": {"on_each_member's_sign": {"agree": 6, "disagree": 0}, "on_each_pair's_order": {"agree": 14, "disagree": 0, "too_close_to_tell": 1}}, "HSE06 against r²SCAN": {"on_each_member's_sign": {"agree": 6, "disagree": 0}, "on_each_pair's_order": {"agree": 14, "disagree": 0, "too_close_to_tell": 1}, "mean_difference": -0.0617, "mean_absolute_difference_as_percent_of_the_mean_size": 0.0, "mean_absolute_difference_in_changes_between_members_as_percent_of_their_mean_size": 3.6}, "PBEsol against r²SCAN": {"on_each_member's_sign": {"agree": 6, "disagree": 0}, "on_each_pair's_order": {"agree": 14, "disagree": 0, "too_close_to_tell": 1}, "mean_difference": 0.132, "mean_absolute_difference_as_percent_of_the_mean_size": 0.0, "mean_absolute_difference_in_changes_between_members_as_percent_of_their_mean_size": 3.7}}}, {"quantity": "C 1s binding energy from the clean face's vacuum level, in eV", "methods_and_checks": ["Plane-wave PAW DFT in VASP 6.6.1, as the difference of total energies with and without a core hole, corrected on a surface for the hole's periodic images. Each functional takes the same structure, which r²SCAN+rVV10 in our DFT code relaxed, mostly from a learned potential's proposal. Each element's binding energies are tied to one measured line, so the functionals' agreement on their size shows little, and it's their changes between members that test them. The runs have a frozen core, and on our test molecules r²SCAN's 2p shifts of Al, Si, P and S were on average 6 to 7% larger than all-electron PySCF's, by up to 0.6 eV, and some metals' were off by as large a share or more. A small shift whose initial- and final-state parts nearly cancel can be off by a larger one. A member with unlike atoms of an element gives the sort that its note names. Unless the quantity names an element, that atom can be of another element from one member to the next, as the one that binds comes first. Outside metals each face has its own zero, its vacuum level, so a change of binding energy between faces includes that of their potentials, and spectra wouldn't show it as it stands. Members can differ in their site and coverage, and their own records have the known errors."], "members": [{"member": "bare GaAs(110)", "note": "1s of C in CH3O, bonded to 3 H and O; its sort is unchecked against measurements", "r²SCAN": 290.42, "HSE06": 290.4, "PBEsol": 290.37}, {"member": "bare Ge(100), with buckled dimers (p(2×2))", "note": "1s of C in CH3O, bonded to 3 H and O", "r²SCAN": 290.62, "HSE06": 290.6, "PBEsol": 290.51}, {"member": "bare InAs(110)", "note": "1s of C in CH3O, bonded to 3 H and O; its sort is unchecked against measurements", "r²SCAN": 290.0, "HSE06": 289.96, "PBEsol": 289.97}, {"member": "bare InP(110)", "note": "1s of C in CH3O, bonded to 3 H and O; its sort is unchecked against measurements", "r²SCAN": 289.98, "HSE06": 289.94, "PBEsol": 289.95}, {"member": "bare rutile TiO₂(110)", "note": "1s of C in CH3O, bonded to 3 H and O", "r²SCAN": 291.93, "HSE06": 291.96, "PBEsol": 291.84}, {"member": "bare wurtzite ZnO(10-10)", "note": "1s of C in CH3O, bonded to 3 H and O", "r²SCAN": 290.87, "HSE06": 290.91, "PBEsol": 290.79}], "agreement": {"margin": 0.1, "all methods": {"on_each_member's_sign": {"agree": 6, "disagree": 0}, "on_each_pair's_order": {"agree": 14, "disagree": 0, "too_close_to_tell": 1}}, "HSE06 against r²SCAN": {"on_each_member's_sign": {"agree": 6, "disagree": 0}, "on_each_pair's_order": {"agree": 14, "disagree": 0, "too_close_to_tell": 1}, "mean_difference": -0.00833, "mean_absolute_difference_as_percent_of_the_mean_size": 0.0, "mean_absolute_difference_in_changes_between_members_as_percent_of_their_mean_size": 4.9}, "PBEsol against r²SCAN": {"on_each_member's_sign": {"agree": 6, "disagree": 0}, "on_each_pair's_order": {"agree": 14, "disagree": 0, "too_close_to_tell": 1}, "mean_difference": -0.065, "mean_absolute_difference_as_percent_of_the_mean_size": 0.0, "mean_absolute_difference_in_changes_between_members_as_percent_of_their_mean_size": 4.9}}}]}